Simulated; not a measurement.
{"material": "ZrO2 with Mn on 9.38% of the cation sites and compensating vacancies on 4.69% of the O sites, stress-free", "series": ["ZrO2 with 3 X on cation sites and 3 anion vacancies, in a cell of 32 formula units, stress-free: the element X changes", "Fluorite oxides with 3 Mn on cation sites and 3 anion vacancies, in a cell of 32 formula units, stress-free: the host changes", "ZrO2 with n Mn on cation sites and n anion vacancies, in a cell of 32 formula units, stress-free: the number n changes"], "method": "Plane-wave PAW DFT in our DFT code, with static nuclei, in a neutral periodic cell of 32 formula units, Zr29Mn3O61. Structures were searched with the learned potential PET-MAD, which also proposed the steps, and relaxed on r²SCAN+rVV10's forces at the k-point (¼, ¼, ¼). Values in r²SCAN, PBEsol and LDA are each relaxed again in that functional, on its own lattice, and HSE06's are single points on the r²SCAN+rVV10 structures. Energies, gaps and charges are taken on four k-points that include Γ, after a search for lower electronic states, which also tries spin in the main method, and in the others if the gap is narrow. A gap is between the last filled and the first empty level there, a defect's included. The smooth cutoff is centred at 570 eV, or 510 eV in HSE06. The cell's edges are free and its angles held, but for the monoclinic phase's own. The polar phase's long axis is a, its polar and spacer layers alternate along b, and its polar axis is c. Space groups are those of the pure oxides. Each phase was tested for a plateau by relaxing its atoms further, towards 0.001 eV/Å, and then its cell if they moved, and any fall of over 0.5 meV per formula unit was kept. The cations are in one fixed quasi-random arrangement. The moments of Mn start high and parallel, and there is no Hubbard U. The search for lower states seldom changes that order, though opposed moments can lie lower, and by unlike amounts in different structures. Coordinations are Hoppe's effective ones, with their weighted bond lengths. PET-MAD tried each compensating vacancy or guest anion on each site in turn, separately in each stress-free phase. With several such vacancies that reaches only a few of their arrangements, so a phase's lowest one may lie several to tens of meV per formula unit under the one that is given. The search for the tetragonal phase leans against forms in which Hf and Zr lose their eighth bond, and of two searches for a sevenfold phase, one that keeps it whole is preferred to one that half collapses. Two cells' levels are lined up by the mean electrostatic potential at their O atoms. There is no vibrational, surface or interface energy.", "known_errors": ["The checks against measurements give mean differences, for r²SCAN+rVV10 unless another method is named. Our marks were set beforehand. A value's is in brackets, and changes between compositions or stresses have to be within 50% of their size, with 80% going the right way.", "The polar phase's lattice constants, against measured ones of HfO2 with Ce, Y or Zr and of ZrO2: 0.6% off on 16 values (mark 1%). This met our marks.", "The HSE06 gap, against a film of Hf0.5Zr0.5O2: 6% too high on 1 value (mark 10%). This met our marks.", "The tetragonal phase's energy over the monoclinic's at 0 K, against the heats of that change in hot HfO2 and ZrO2: 28% too high on 2 values (mark 30%); the change is 98% off. This missed our marks.", "Whether the dopants with which one lab found a high remanent polarisation (Y, La, Sr, Ba, Nd, Sm and Er) favour polar over monoclinic HfO2, at 6.25%, more than those with a low one (Al, Ga, In, Mg, Co and Ni): 42 of 42 pairs go the right way. This met our marks. The order within either group wasn't tested.", "Which way HfO2's phases move with more Y, Sr, Ba, Mg or Ce, against experiment: 5 of 6 go the right way. This met our marks. The wrong one is Mg's.", "Other dopants weren't checked, nor the effects of vacancies or strain.", "VASP's r²SCAN+rVV10 differs by 6% on 23 energies (of 36 meV per formula unit on average).", "In undoped crystals, on 33 energies (of 47 meV per formula unit on average), the differences from the RPA are 6% for r²SCAN+rVV10, 33% for r²SCAN, 13% for PBEsol, 35% for LDA and 50% for HSE06.", "A doped cell's stress-free phases are searched twice, the second time harder. So a lower form may remain.", "Another quasi-random arrangement of the dopants changed 84 energies between phases by 24% on average, and 28 meV per formula unit at most."], "doubts": ["Some of these results are doubtful; see the notes after them."], "energy_over_the_polar_phase_meV_per_formula_unit": {"monoclinic (P2₁/c)": {"r²SCAN+rVV10": -22.6, "r²SCAN": -38.9, "PBEsol": -40.5, "LDA": -26.1, "HSE06": -53.1, "methods_agree_on_the_sign": "yes"}, "antipolar orthorhombic (Pbca)": {"r²SCAN+rVV10": -12.7, "r²SCAN": -11.5, "PBEsol": -10.3, "LDA": -11.0, "HSE06": -12.9, "methods_agree_on_the_sign": "yes"}, "tetragonal (P4₂/nmc)": {"r²SCAN+rVV10": -37.3, "r²SCAN": -30.5, "PBEsol": -31.9, "LDA": -48.0, "HSE06": -32.3, "methods_agree_on_the_sign": "yes"}}, "lowest_of_these": {"r²SCAN+rVV10": "tetragonal", "r²SCAN": "monoclinic", "PBEsol": "monoclinic", "LDA": "tetragonal", "HSE06": "monoclinic"}, "r²SCAN+rVV10_over_the_polar_phase_in_two_other_quasi_random_arrangements_searched_once_meV_per_formula_unit": [{"monoclinic": -19.8, "antipolar": -22.8, "tetragonal": -38.6}, {"monoclinic": -50.5, "antipolar": -23.2, "tetragonal": -51.6}], "changes": {"from": "ZrO2, stress-free", "the monoclinic (P2₁/c) phase's energy over the polar phase's, in meV per formula unit": {"r²SCAN+rVV10": 11.6, "r²SCAN": 11.5, "PBEsol": 12.2, "LDA": 13.4, "HSE06": 9.6, "methods_agree_on_the_sign": "yes"}, "the antipolar orthorhombic (Pbca) phase's energy over the polar phase's, in meV per formula unit": {"r²SCAN+rVV10": 1.1, "r²SCAN": -1.5, "PBEsol": 0.9, "LDA": 2.2, "HSE06": -5.5, "methods_agree_on_the_sign": "no"}, "the tetragonal (P4₂/nmc) phase's energy over the polar phase's, in meV per formula unit": {"r²SCAN+rVV10": -64.1, "r²SCAN": -60.9, "PBEsol": -57.9, "LDA": -58.1, "HSE06": -64.0, "methods_agree_on_the_sign": "yes"}, "the polar phase's gap, in eV": {"r²SCAN+rVV10": -2.54, "r²SCAN": -2.42, "PBEsol": -2.66, "LDA": -3.03, "HSE06": -2.14, "methods_agree_on_the_sign": "yes"}, "the polar phase's last filled and first empty levels, in eV": {"HSE06": [1.79, -0.35]}}, "phases": {"polar orthorhombic (Pca2₁)": {"search": "PET-MAD relaxed 483 starts, of which 150 kept this phase, and r²SCAN+rVV10 refined 16.", "r²SCAN+rVV10": {"a_b_c_A": [5.219, 5.086, 5.092], "volume_per_cation_site_A3": 33.79, "by_element": {"Mn": {"coordination": 5.2, "bond_A": 2.137, "bader_charge_e": 1.51}, "Zr": {"coordination": 6.5, "bond_A": 2.137, "bader_charge_e": 2.68}, "O": {"coordination": 3.4, "bond_A": 2.138, "bader_charge_e": -1.35}}, "mean_anion_shifts_from_fluorite_A": {"tetragonal_along_a": 0.301, "polar_along_c": 0.228, "antipolar_along_c": 0.227}, "moment_muB": 15.0, "rms_shift_from_the_pure_phase_A": 0.2}, "r²SCAN": {"a_b_c_A": [5.238, 5.096, 5.106]}, "PBEsol": {"a_b_c_A": [5.209, 5.071, 5.08]}, "LDA": {"a_b_c_A": [5.157, 5.036, 5.039]}, "gap_eV": {"r²SCAN+rVV10": 1.86, "r²SCAN": 1.98, "PBEsol": 1.21, "LDA": 0.87, "HSE06": 3.38}, "lowest_sites_found": [{"what": "anion vacancy", "bonded_sites": ["Mn", "Zr", "Zr"], "nearest_dopant_A": 2.2, "nearest_vacancy_A": 3.0}, {"what": "anion vacancy", "bonded_sites": ["Mn", "Mn", "Zr", "Zr"], "nearest_dopant_A": 2.1, "nearest_vacancy_A": 4.8}, {"what": "anion vacancy", "bonded_sites": ["Mn", "Zr", "Zr"], "nearest_dopant_A": 2.0, "nearest_vacancy_A": 3.0}]}, "monoclinic (P2₁/c)": {"search": "PET-MAD relaxed 211 starts, of which 209 kept this phase, and r²SCAN+rVV10 refined 10.", "r²SCAN+rVV10": {"a_b_c_A": [5.312, 5.157, 5.187], "angles_deg": [90.0, 90.0, 99.3], "volume_per_cation_site_A3": 35.05, "by_element": {"Mn": {"coordination": 5.3, "bond_A": 2.14, "bader_charge_e": 1.52}, "Zr": {"coordination": 6.5, "bond_A": 2.132, "bader_charge_e": 2.67}, "O": {"coordination": 3.4, "bond_A": 2.134, "bader_charge_e": -1.34}}, "moment_muB": 15.0}, "r²SCAN": {"a_b_c_A": [5.331, 5.173, 5.195], "angles_deg": [90.0, 90.0, 99.4]}, "PBEsol": {"a_b_c_A": [5.303, 5.147, 5.176], "angles_deg": [90.0, 90.0, 99.7]}, "LDA": {"a_b_c_A": [5.257, 5.106, 5.138], "angles_deg": [90.0, 90.0, 99.7]}, "gap_eV": {"r²SCAN+rVV10": 1.67, "r²SCAN": 1.79, "PBEsol": 0.99, "LDA": 0.59, "HSE06": 3.16}, "last_filled_and_first_empty_levels'_shifts_from_the_polar_phase_eV": {"HSE06": [-0.02, -0.25]}, "lowest_sites_found": [{"what": "anion vacancy", "bonded_sites": ["Mn", "Zr", "Zr"], "nearest_dopant_A": 2.1, "nearest_vacancy_A": 2.8}, {"what": "anion vacancy", "bonded_sites": ["Mn", "Zr", "Zr"], "nearest_dopant_A": 2.0, "nearest_vacancy_A": 2.8}, {"what": "anion vacancy", "bonded_sites": ["Mn", "Zr", "Zr"], "nearest_dopant_A": 2.1, "nearest_vacancy_A": 6.2}]}, "antipolar orthorhombic (Pbca)": {"search": "PET-MAD relaxed 243 starts, of which 221 kept this phase, and r²SCAN+rVV10 refined 13.", "r²SCAN+rVV10": {"a_b_c_A": [5.195, 5.061, 5.127], "volume_per_cation_site_A3": 33.7, "by_element": {"Mn": {"coordination": 5.3, "bond_A": 2.154, "bader_charge_e": 1.53}, "Zr": {"coordination": 6.6, "bond_A": 2.14, "bader_charge_e": 2.68}, "O": {"coordination": 3.4, "bond_A": 2.141, "bader_charge_e": -1.35}}, "moment_muB": 15.0}, "r²SCAN": {"a_b_c_A": [5.208, 5.073, 5.141]}, "PBEsol": {"a_b_c_A": [5.182, 5.049, 5.115]}, "LDA": {"a_b_c_A": [5.135, 5.013, 5.073]}, "gap_eV": {"r²SCAN+rVV10": 1.9, "r²SCAN": 1.99, "PBEsol": 1.19, "LDA": 0.88, "HSE06": 3.39}, "last_filled_and_first_empty_levels'_shifts_from_the_polar_phase_eV": {"HSE06": [0.1, 0.1]}, "lowest_sites_found": [{"what": "anion vacancy", "bonded_sites": ["Mn", "Zr", "Zr"], "nearest_dopant_A": 2.1, "nearest_vacancy_A": 4.7}, {"what": "anion vacancy", "bonded_sites": ["Zr", "Zr", "Zr"], "nearest_dopant_A": 3.5, "nearest_vacancy_A": 5.2}, {"what": "anion vacancy", "bonded_sites": ["Mn", "Zr", "Zr"], "nearest_dopant_A": 2.0, "nearest_vacancy_A": 4.7}]}, "tetragonal (P4₂/nmc)": {"search": "PET-MAD relaxed 219 starts, of which 216 kept this phase, and r²SCAN+rVV10 refined 18.", "r²SCAN+rVV10": {"a_b_c_A": [5.083, 5.144, 5.081], "volume_per_cation_site_A3": 33.22, "by_element": {"Mn": {"coordination": 5.6, "bond_A": 2.173, "bader_charge_e": 1.53}, "Zr": {"coordination": 6.7, "bond_A": 2.153, "bader_charge_e": 2.69}, "O": {"coordination": 3.5, "bond_A": 2.155, "bader_charge_e": -1.35}}, "moment_muB": 15.0, "rms_shift_from_the_pure_phase_A": 0.19, "share_of_Hf_and_Zr_with_eight_bonds_of_those_that_vacancies_allow": 0.94}, "r²SCAN": {"a_b_c_A": [5.096, 5.163, 5.093]}, "PBEsol": {"a_b_c_A": [5.071, 5.128, 5.068]}, "LDA": {"a_b_c_A": [5.028, 5.074, 5.027]}, "gap_eV": {"r²SCAN+rVV10": 2.07, "r²SCAN": 2.14, "PBEsol": 1.18, "LDA": 0.91, "HSE06": 3.7}, "last_filled_and_first_empty_levels'_shifts_from_the_polar_phase_eV": {"HSE06": [0.01, 0.32]}, "lowest_sites_found": [{"what": "anion vacancy", "bonded_sites": ["Mn", "Mn", "Zr", "Zr"], "nearest_dopant_A": 2.1, "nearest_vacancy_A": 3.3}, {"what": "anion vacancy", "bonded_sites": ["Mn", "Zr", "Zr", "Zr"], "nearest_dopant_A": 2.1, "nearest_vacancy_A": 3.3}, {"what": "anion vacancy", "bonded_sites": ["Mn", "Zr", "Zr", "Zr"], "nearest_dopant_A": 2.1, "nearest_vacancy_A": 3.3}]}, "non-polar orthorhombic (Pbcn)": {"search": "PET-MAD relaxed 507 starts, of which 0 kept this phase, and r²SCAN+rVV10 refined 2.", "not_found": "In r²SCAN+rVV10 it relaxed to a structure nearer to the polar phase. It ended 0.18 Å rms from the pure polar phase, with 0 atoms over 0.7 Å from its sites, and 17% of the way to the tetragonal phase. That end lies at +12.5 meV per formula unit from the polar phase."}}, "r²SCAN+rVV10_structure_of_the_polar_phase": {"cell_A": [[10.439, 0.0, 0.0], [0.0, 10.171, 0.0], [0.0, 0.0, 10.184]], "fractional_positions": {"Mn": "0.0159 0.0246 0.9893; 0.2319 0.4941 0.2549; 0.5200 0.4954 0.5146", "Zr": "0.0137 0.0117 0.4860; 0.9895 0.2429 0.2428; 0.9846 0.2407 0.7468; 0.0169 0.5138 0.0030; 0.0187 0.4985 0.4996; 0.9809 0.7266 0.2629; 0.9958 0.7361 0.7379; 0.2511 0.0182 0.2476; 0.2329 0.0150 0.7530; 0.2665 0.2462 0.0037; 0.2699 0.2446 0.5006; 0.2385 0.5040 0.7464; 0.2596 0.7449 0.9944; 0.2385 0.7667 0.5146; 0.5164 0.0069 0.9946; 0.5179 0.0041 0.4985; 0.4869 0.2481 0.2559; 0.4861 0.2412 0.7498; 0.5089 0.5084 0.0019; 0.4879 0.7463 0.2482; 0.4841 0.7335 0.7409; 0.7434 0.0087 0.2406; 0.7387 0.0098 0.7457; 0.7675 0.2427 0.9999; 0.7650 0.2406 0.4950; 0.7281 0.5010 0.2545; 0.7377 0.5057 0.7587; 0.7504 0.7402 0.0139; 0.7563 0.7387 0.5037", "O": "0.1385 0.1240 0.1239; 0.1224 0.1459 0.3728; 0.1313 0.1332 0.6219; 0.1230 0.1565 0.8699; 0.0674 0.4097 0.1709; 0.1866 0.4090 0.4398; 0.0701 0.4050 0.6784; 0.1862 0.4138 0.9331; 0.1112 0.6816 0.1156; 0.1228 0.6376 0.3786; 0.1322 0.6354 0.6259; 0.1165 0.6359 0.8685; 0.1509 0.8936 0.3715; 0.0946 0.8831 0.6273; 0.1402 0.8914 0.9006; 0.3990 0.1068 0.1262; 0.3704 0.0988 0.3798; 0.3857 0.1017 0.6271; 0.3644 0.1031 0.8787; 0.3158 0.3286 0.1839; 0.4340 0.3334 0.4319; 0.3169 0.3337 0.6842; 0.4344 0.3385 0.9309; 0.3792 0.6126 0.1388; 0.3754 0.6126 0.6090; 0.3649 0.6065 0.8740; 0.3169 0.8569 0.1547; 0.4076 0.8324 0.4162; 0.3247 0.8489 0.6781; 0.4274 0.8453 0.9168; 0.6417 0.1368 0.1226; 0.6197 0.1332 0.3719; 0.6327 0.1401 0.6209; 0.6162 0.1412 0.8733; 0.5662 0.4068 0.1745; 0.6835 0.3998 0.4235; 0.5714 0.4093 0.6993; 0.6856 0.4168 0.9393; 0.6294 0.6383 0.1297; 0.6052 0.6418 0.3764; 0.6419 0.6419 0.6366; 0.6103 0.6447 0.8817; 0.5860 0.8913 0.1585; 0.6711 0.8960 0.4112; 0.5786 0.8975 0.6648; 0.6956 0.9074 0.9214; 0.8906 0.1111 0.1191; 0.8686 0.1041 0.3680; 0.8859 0.1033 0.6193; 0.8647 0.1137 0.8683; 0.8171 0.3371 0.1800; 0.9365 0.3354 0.4244; 0.8168 0.3415 0.6716; 0.9267 0.3579 0.9166; 0.8738 0.5996 0.1340; 0.8641 0.6039 0.3818; 0.8886 0.6038 0.6309; 0.8708 0.6465 0.8842; 0.8539 0.8538 0.1551; 0.9167 0.8432 0.4222; 0.8360 0.8478 0.6820"}}, "notes_on_the_results": {"doubts": ["Of two searches for the stress-free polar phase, before any neutral vacancy was added, the less distorted cell was kept, which lay 20% of the way to another phase or variant. The other, at 28%, was 5 meV per formula unit lower in r²SCAN+rVV10.", "In the tetragonal phase our DFT code warned of lower_energy_magnetic_state."]}, "run_times": ["one phase's search with PET-MAD, and its r²SCAN+rVV10 relaxations in our DFT code, 20 runs (93 atoms): 702 to 8,082 s each on 8 vCPUs (AMD EPYC).", "tighter r²SCAN+rVV10 relaxations of the phases in our DFT code, 12 runs (93 atoms): 70 to 352 s each on 8 vCPUs (AMD EPYC, Intel Xeon).", "r²SCAN+rVV10 single points in our DFT code, with a search for lower electronic states and Bader charges (93 atoms): 1,730 s on 16 vCPUs (Intel Xeon).", "the phases, bands and saddle relaxed again in r²SCAN, in our DFT code, with steps from PET-MAD (93 atoms): 4,100 s on 8 vCPUs (AMD EPYC).", "tighter r²SCAN relaxations of the phases in our DFT code (93 atoms): 290 s on 8 vCPUs (AMD EPYC).", "r²SCAN single points in our DFT code, with a search for lower electronic states (93 atoms): 954 s on 16 vCPUs (AMD EPYC).", "the phases, bands and saddle relaxed again in PBEsol, in our DFT code, with steps from PET-MAD (93 atoms): 1,466 s on 8 vCPUs (AMD EPYC).", "tighter PBEsol relaxations of the phases in our DFT code (93 atoms): 582 s on 8 vCPUs (Intel Xeon).", "PBEsol single points in our DFT code, with a search for lower electronic states (93 atoms): 492 s on 16 vCPUs (Intel Xeon).", "the phases, bands and saddle relaxed again in LDA, in our DFT code, with steps from PET-MAD (93 atoms): 1,684 s on 8 vCPUs (AMD EPYC).", "tighter LDA relaxations of the phases in our DFT code (93 atoms): 180 s on 8 vCPUs (AMD EPYC).", "LDA single points in our DFT code, with a search for lower electronic states (93 atoms): 414 s on 16 vCPUs (Intel Xeon 6975P-C).", "HSE06 single points in our DFT code, with a search for lower electronic states (93 atoms): 123 s on one H100.", "r²SCAN+rVV10 single points in our DFT code, with a search for lower electronic states, 2 runs (93 atoms): 250 to 274 s each on 16 vCPUs (AMD EPYC)."]}